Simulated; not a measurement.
{"property": "capture of carriers at a defect's level", "host": "wurtzite GaN", "formula": "GaN", "space_group": "P6_3mc", "defect": "Mn on a site of Ga next to a vacancy of Ga", "symbol": "Mn_Ga–v_Ga", "level": "(+1/0)", "series": ["Capture at the levels of Mn_Ga–v_Ga in wurtzite GaN", "Capture at the (+1/0) level of Mn_Ga in wurtzite GaN, alone and with a neighbouring defect", "Capture at the (+1/0) level of v_Ga in wurtzite GaN, alone and with a neighbouring defect"], "method": "Every value is calculated by DFT, and not measured, in our plane-wave PAW DFT code. Each is under its method's name: the screened hybrid HSE06; DD-r²SCAN, which is r²SCAN with a share of 1/ε∞ = 0.184 of unscreened exact exchange; the middle-range hybrid HISS; or plain r²SCAN, whose gap is too narrow. The cell has 156 sites, on r²SCAN's lattice, with one mean-value k-point and smooth cutoffs centred on 480 eV (HSE06 and HISS) and 510 eV (DD-r²SCAN and r²SCAN). Each charge's start came from a search of many sites, shapes and spins in r²SCAN and HSE06, on an earlier build. HSE06 relaxed those starts. To find two states that a downhill path joins, one charge's structure is then given the other charge and relaxed. Each method relaxed both states at those spins, and followed each along the line through the minima, with closed shells kept unpolarised. Lower electronic states were searched for at both minima's structures, and not at the other points. The points take a looser SCF tolerance than the default, which moved a test's energy by under 0.2 meV. Where the carrier leaves its orbital on the defect, the difference of the two curves is extended as a straight line. Levels have Kumagai and Oba's correction (Phys. Rev. B 89, 195205), and count from that method's own band edges. The ions beyond the cell are added, as a second vibration that a point charge displaces, to the relaxation energies, Huang–Rhys factors, light, barriers and cross-sections. Cross-sections follow Alkauskas, Yan and Van de Walle (Phys. Rev. B 90, 075202), on each method's anharmonic curves. All take HSE06's electron–phonon coupling with the bands within 26 meV of the edge, uncorrected for the cell's charge, and a point charge's Sommerfeld factor at HSE06's harmonic mean mass. That analysis is by our own code. There is no spin–orbit coupling, dispersion term, vibrational entropy or narrowing of the gap by vibrations.", "lab_check": {"result": "This kind missed most of the marks that were set before it was compared with measurements. Only its levels passed. The figures are HSE06's, mostly for Si, Ge and GaN, and no gate oxide or silicon nitride was checked.", "levels": "Passed in HSE06 and DD-r²SCAN, and missed in the other two. 55 of 57 were found, and missed by 0.13 eV on average (10% of the gap), and by up to 0.67. DD-r²SCAN's missed by 0.13, HISS's by 0.18 and r²SCAN's by 0.28. Differences within a host missed by 0.14 eV, which is 90% of their mean size, though those over 0.2 eV had the right sign in 93% of pairs. The only three in oxides (Ga₂O₃ and ZnO) were all about 0.4 eV too shallow (34 to 71% of their depth). HSE06's gaps of GaN and AlN are 8% too narrow, and the other hybrids' 5 to 16% too wide. Oxides' gaps may be further off.", "relaxation_energies": "Missed. 20 were too large by 0.17 eV on average (53% of the measured mean), as an offset and not a factor, and the other hybrids' were larger still. In GaN about 0.07 eV of that comes from how the measured ones are defined. Changes within a host were good to 28%, and those over 0.1 eV had the right sign in 96% of pairs. Ten phonon energies were 37% too low, largely as they leave out the ions beyond the cell.", "light": "Missed. All 16 energies were too low, by 0.45 eV on average (17%; DD-r²SCAN's missed by 12% and HISS's by 11%) and by up to 1.3 in ZnO, though changes over 0.2 eV within a host all had the right sign. Ten widths in GaN were within 11% on average, but their order was unreliable.", "cross_sections": "Missed badly. 30 of 44 got a value. The 16 that release under three times their relaxation energy were off by a median factor of 10, and by up to 10⁵. The other 14 were off by a median factor of about 6,000, and by up to 10¹⁰ or more, nearly all too low, as were all 7 at attractive centres.", "barriers": "Missed. The cross-sections' own had a value for only 11, which missed by 0.02 eV on average, or as much as their size. Of the 16 classical barriers on the curves, 8 were under 0.1 eV, and the rest were 0.12 to 2.3 eV. So a high barrier or a small cross-section here doesn't show that the real capture is slow."}, "known_error": "A random sample, of 69 levels of 25 defects, was repeated in HSE06 in a cell about twice as large, at one k-point. In gaps over 2 eV the levels moved by 0.3% of the gap on average, the relaxation energies by 1.5% of their mean and the barriers by 5% of theirs. In narrower gaps those were 1.3%, 7% and 27%, the last mostly in a few cases. Cross-sections typically moved under twofold, but at worst by over 10⁵ (in Ge). By the later, fuller set of those repeats, about one in nine distances between the minima, and one in seven Huang–Rhys factors, moved by 10% or more. Searching 26 crossings in all coordinates changed their barriers by about 20% of their mean, and lowered 5 by over 0.1 eV. In a small cell, VASP's HSE06 repeated 172 sums of the two relaxation energies to 0.3% of their mean in the wider gaps, and to 0.5% in the narrower. In one more it ended in another electronic state, and was 55% higher. A barrier that rests on an extended curve is rough. Searching 61 defects again, with three times the random moves, found a lower state at 7 of their 183 stable charges (4%).", "definitions": "Q is the mass-weighted distance along the straight line from the higher charge's minimum (x = 0) to the lower's (x = 1). A charge's relaxation energy is its energy at the other's structure above its own minimum. Its phonon energy is from the cell's curvature along Q about that minimum, and its Huang–Rhys factor counts the phonons in its relaxation. A barrier on the curves is the least classical energy at which the two states meet, with the carrier at its band's edge. Tunnelling or a crossing off the line can make a real activation energy far lower, and a repulsive centre's field adds to it. Marcus's is (released − λ)²/4λ, for the mean relaxation energy λ, where the two are within twofold. A capture is inverted if it releases more than the final charge's relaxation energy. Light's energies are vertical ones, between the level and that band's edge. They're given where they lie in the gap and both charges keep the carrier on the defect, and don't show that it glows. A width is at half height, for a Gaussian. It takes one vibration along the line for all those in the cell, and so is narrower than they would give wherever soft and stiff ones both take part. A cross-section is for direct capture by many phonons alone, into one final structure, and is the coefficient over √(3kT/m), with the density-of-states mass. It leaves out capture through excited or hydrogen-like states, other vibrations, Auger capture and light, so a real one can be far larger. The carrier is taken to be in its band, though many oxides trap holes by themselves. A host's atom between the sites, with an empty site beside it, has sometimes just swung aside by about 1 Å, with its bonds whole. A small v is a vacancy.", "notes_with_values_in_HSE06_unless_they_name_another_method": ["Some of these results are doubtful; see the notes after them."], "band_gap_eV": {"HSE06": 3.21, "DD-r²SCAN": 3.69, "HISS": 4.06, "r²SCAN": 2.36}, "level_above_valence_band_eV": {"HSE06": 0.97, "DD-r²SCAN": 1.11, "HISS": 0.85, "r²SCAN": 0.98}, "distance_between_the_minima_u½Å": {"HSE06": 1.33, "DD-r²SCAN": 1.37, "HISS": 1.58, "r²SCAN": 1.31}, "longest_move_of_an_atom_Å": {"HSE06": 0.13, "DD-r²SCAN": 0.13, "HISS": 0.15, "r²SCAN": 0.12}, "part_of_each_relaxation_energy_from_ions_beyond_the_cell_eV": 0.14, "states": [{"charge": 1, "net_spin_μB": 4, "structure_in_HSE06": "One Mn lies on a 4-fold site of Ga, with 4 N at 1.66 to 1.87 Å. A 4-fold site of Ga is empty, 3.18 Å from the Mn.", "relaxation_energy_eV": {"HSE06": 0.66, "DD-r²SCAN": 0.65, "HISS": 0.63, "r²SCAN": 0.6}, "phonon_energy_meV": {"HSE06": 54, "DD-r²SCAN": 53, "HISS": 51, "r²SCAN": 50}, "Huang_Rhys_factor": {"HSE06": 11.0, "DD-r²SCAN": 11.0, "HISS": 11.0, "r²SCAN": 11.0}}, {"charge": 0, "net_spin_μB": 5, "structure_in_HSE06": "One Mn lies on a 4-fold site of Ga, with 4 N at 1.71 to 1.98 Å. A 4-fold site of Ga is empty, 3.15 Å from the Mn.", "relaxation_energy_eV": {"HSE06": 0.78, "DD-r²SCAN": 0.79, "HISS": 0.91, "r²SCAN": 0.67}, "phonon_energy_meV": {"HSE06": 53, "DD-r²SCAN": 51, "HISS": 51, "r²SCAN": 49}, "Huang_Rhys_factor": {"HSE06": 14.0, "DD-r²SCAN": 14.0, "HISS": 17.0, "r²SCAN": 12.0}}], "electron_capture": {"reaction": "Mn_Ga–v_Ga(+1) + e⁻ → Mn_Ga–v_Ga(0)", "centre": "attractive", "energy_released_eV": {"HSE06": 2.25, "DD-r²SCAN": 2.58, "HISS": 3.21, "r²SCAN": 1.39}, "barrier_rests_on_an_extended_curve_in": "HSE06, DD-r²SCAN, HISS and r²SCAN", "Marcus's_barrier_eV": {"HSE06": 0.82, "DD-r²SCAN": 1.2, "HISS": 1.92, "r²SCAN": 0.23}, "emitted_light_eV": {"HSE06": 1.47, "DD-r²SCAN": 1.79, "HISS": 2.3, "r²SCAN": 0.72}, "its_width_at_0_K_eV": {"HSE06": 0.53, "DD-r²SCAN": 0.54, "HISS": 0.56, "r²SCAN": 0.48}, "absorbed_light_that_frees_the_carrier_eV": {"HSE06": 2.91, "DD-r²SCAN": 3.23, "HISS": 3.84, "r²SCAN": 1.99}, "doubts_on_the_cross_section": "The coupling along the line is very weak, as it is where symmetry forbids it, so other vibrations, or a band just past the edge, may carry the capture. An attractive centre often captures much faster through its hydrogen-like states.", "direct_multiphonon_cross_section_at_300_K_cm²": {"HSE06": 6.3e-23, "DD-r²SCAN": 1.3e-24, "HISS": "under 1e-24", "r²SCAN": 2.7e-19}, "in_HSE06": {"coupling_eV_per_u½Å": 0.0009, "coupling_taken_at": "Mn_Ga–v_Ga(0)", "Sommerfeld_factor_at_300_K": 7.4, "coefficient_at_300_K_cm³_per_s": 1.6e-15, "cross_section_cm²": {"150 K": 3.7e-23, "450 K": 2.1e-22}, "its_activation_energy_near_300_K_eV": 0.06}}, "hole_capture": {"reaction": "Mn_Ga–v_Ga(0) + h⁺ → Mn_Ga–v_Ga(+1)", "centre": "neutral", "energy_released_eV": {"HSE06": 0.97, "DD-r²SCAN": 1.11, "HISS": 0.85, "r²SCAN": 0.98}, "barrier_rests_on_an_extended_curve_in": "HSE06, DD-r²SCAN and HISS", "barrier_on_the_curves_eV": {"HSE06": 0.05, "HISS": 0.03, "r²SCAN": 0.08}, "Marcus's_barrier_eV": {"HSE06": 0.02, "DD-r²SCAN": 0.05, "HISS": 0.0, "r²SCAN": 0.05}, "emitted_light_eV": {"HSE06": 0.31, "DD-r²SCAN": 0.46, "HISS": 0.21, "r²SCAN": 0.38}, "absorbed_light_that_frees_the_carrier_eV": {"HSE06": 1.74, "DD-r²SCAN": 1.9, "HISS": 1.76, "r²SCAN": 1.64}, "direct_multiphonon_cross_section_at_300_K_cm²": {"HSE06": 1e-14, "DD-r²SCAN": 3.2e-15, "HISS": 2.2e-14, "r²SCAN": 5.8e-15}, "its_range_among_the_hybrids_in_decades": 0.8, "in_HSE06": {"coupling_eV_per_u½Å": 0.063, "coupling_taken_at": "Mn_Ga–v_Ga(+1)", "Sommerfeld_factor_at_300_K": 1.0, "coefficient_at_300_K_cm³_per_s": 1e-07, "cross_section_cm²": {"150 K": 1.3e-14, "450 K": 9.8e-15}, "its_activation_energy_near_300_K_eV": -0.01}}, "agreement_between_methods": {"the_level_lies": {"in the gap's lower half": "HSE06, DD-r²SCAN, HISS and r²SCAN"}, "the_lower_barrier_on_the_curves_is": {"the hole's": "HSE06, DD-r²SCAN, HISS and r²SCAN"}, "the_electron's_capture_is": {"inverted": "HSE06, DD-r²SCAN, HISS and r²SCAN"}, "the_hole's_capture_is": {"inverted": "HSE06, DD-r²SCAN, HISS and r²SCAN"}, "range_of_λ_among_the_hybrids_as_percent_of_its_mean": 8}, "atoms_in_HSE06": {"orbital_that_takes_the_carrier": "By Löwdin's projections at x = 0.5 and one k-point, which can make like atoms differ, it has 39% on Mn1 (mostly d), 19% on N2 (mostly p) and 19% on N3 (mostly p), and 2% on the half of the atoms that is furthest from the defect.", "shortest_distances_between_a_vacancy's_neighbours_Å": ["N–N 3.41 → 3.43 (3.18 in the perfect crystal)", "N–N 3.41 → 3.43 (3.18 in the perfect crystal)", "N–N 3.59 → 3.59 (3.18 in the perfect crystal)", "N–N 3.59 → 3.61 (3.18 in the perfect crystal)", "N–N 3.59 → 3.65 (3.18 in the perfect crystal)", "N–N 3.59 → 3.65 (3.18 in the perfect crystal)"], "columns": "atom | place at x = 0, in Å from the defect's middle | move to x = 1, in Å | moments at x = 0 and 1, in μB | Bader charges likewise", "nearest_atoms": ["Mn1 | 0.00 -0.93 -1.29 | 0.00 0.03 0.01 | 2.05 3.02 | 1.68 1.63", "N1 | 0.00 -1.12 0.36 | 0.00 -0.07 0.05 | -0.08 -0.25 | -1.23 -1.29", "N2 | 1.50 -1.80 -1.93 | 0.12 -0.02 0.00 | -0.02 0.06 | -1.51 -1.65", "N3 | -1.50 -1.79 -1.93 | -0.12 -0.02 -0.01 | -0.02 0.06 | -1.51 -1.65", "N4 | 0.00 0.84 -1.90 | 0.00 0.07 -0.02 | 0.00 0.01 | -1.55 -1.61", "N5 | 0.00 0.95 3.30 | 0.00 0.00 0.00 | 0.13 0.10 | -1.60 -1.62", "N6 | -1.80 1.97 0.58 | -0.01 0.00 -0.01 | 0.73 0.74 | -1.23 -1.23", "N7 | 1.79 1.97 0.58 | 0.01 0.00 -0.01 | 0.73 0.74 | -1.23 -1.23", "Ga1 | 1.64 -1.85 1.28 | 0.00 0.00 -0.01 | 0.01 0.01 | 1.70 1.70", "Ga2 | -1.64 -1.84 1.28 | 0.01 0.01 -0.01 | 0.01 0.01 | 1.70 1.70", "Ga3 | 3.19 -0.88 -1.30 | 0.02 -0.02 -0.01 | 0.01 0.02 | 1.69 1.69", "Ga4 | -3.19 -0.88 -1.30 | -0.02 -0.02 -0.01 | 0.01 0.02 | 1.69 1.69"]}, "curves_in_HSE06": {"columns": "x | Q in u½Å | the cell's energy in eV above its own minimum, of Mn_Ga–v_Ga(+1) | of Mn_Ga–v_Ga(0). Brackets mark a point that the curve leaves out, as one charge's electrons are changing their state there or before it, and a dash one that wasn't obtained.", "points": ["-1.83 | -2.43 | 2.625 | –", "-1.38 | -1.84 | 1.422 | –", "-0.94 | -1.26 | 0.622 | –", "-0.49 | -0.66 | 0.159 | (1.416)", "0.00 | 0.00 | 0.000 | 0.633", "0.25 | 0.33 | 0.037 | 0.349", "0.50 | 0.67 | 0.142 | 0.152", "0.75 | 1.00 | 0.305 | 0.037", "1.00 | 1.33 | 0.516 | 0.000", "1.48 | 1.97 | (0.747) | 0.131", "2.04 | 2.71 | – | 0.587", "2.62 | 3.49 | – | 1.390", "3.24 | 4.32 | – | 2.592"]}, "host_crystal": {"primitive_cell_Å": ["3.1839 0.0000 0.0000", "-1.5920 2.7574 0.0000", "0.0000 0.0000 5.1846"], "supercell_matrix": [[3, -1, 1], [-2, -3, 2], [1, -2, -2]], "nearest_image_Å": 12.6, "means_over_directions_in_r²SCAN": {"optical_permittivity": 5.43, "static_permittivity": 9.95, "mean_longitudinal_optical_phonon_meV": 91}, "masses_of_one_band_and_valley_in_HSE06": {"electron": {"density_of_states": 0.2, "harmonic_mean": 0.2}, "hole": {"density_of_states": 1.4, "harmonic_mean": 0.51}}}, "notes_on_the_results": {"notes_with_values_in_HSE06_unless_they_name_another_method": ["At the other charge's structure Mn_Ga–v_Ga(+1) has a lower electronic state than the one whose values are given: by 0.32 eV in HISS (net spin 6 μB).", "In the search for starts Mn_Ga–v_Ga(0) had another spin within 0.1 eV, so its spin is undecided.", "In r²SCAN the search's lowest Mn_Ga–v_Ga(0) had a net spin of 1 μB, but that method's values here are at HSE06's spin.", "At the other charge's structure Mn_Ga–v_Ga(0) has a lower electronic state than the one whose values are given: by 0.08 eV in HSE06 (net spin 3 μB) and 0.61 eV in r²SCAN (net spin 3 μB).", "One carrier changes the net spin by only 1 μB, so no single capture joins the two charges' lowest states."]}, "run_times": ["HSE06 relaxation and search for lower electronic states in our DFT code, 3 runs (155 atoms): 32 to 42 s each on one H200.", "HSE06 in our DFT code: both charges' relaxations, the points of both curves, and the searches for lower electronic states (155 atoms): 253 s on one H200.", "HSE06 relaxation of the perfect supercell, and band edges in the primitive cell, in our DFT code (156 atoms): 19 s on one H200.", "HSE06 electron–phonon couplings with the band edges in our DFT code (155 atoms): 145 s on one H200.", "DD-r²SCAN in our DFT code: both charges' relaxations, the points of both curves, and the searches for lower electronic states (155 atoms): 311 s on one H200.", "DD-r²SCAN relaxation of the perfect supercell, and band edges in the primitive cell, in our DFT code (156 atoms): 17 s on one H200.", "HISS in our DFT code: both charges' relaxations, the points of both curves, and the searches for lower electronic states (155 atoms): 299 s on one H200.", "HISS relaxation of the perfect supercell, and band edges in the primitive cell, in our DFT code (156 atoms): 28 s on one H200.", "r²SCAN in our DFT code: both charges' relaxations, the points of both curves, and the searches for lower electronic states (155 atoms): 915 s on 32 vCPUs (AMD EPYC).", "r²SCAN relaxation of the perfect supercell, and band edges in the primitive cell, in our DFT code (156 atoms): 12 s on one H200."]}